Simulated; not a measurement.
{"formula": "C28H26N4S4", "space_group": "P-1", "property": "electric field gradients and quadrupole couplings", "method": {"name": "r²SCAN+rVV10", "program": "dft", "known_error": "In our tests on 74 crystals, 83 quadrupole couplings of various elements lay typically 10% from the measured ones, and within 25% four times in five, though small ones can be far off."}, "notes": ["The gradients are for atoms at rest. Vzz is the tensor's principal value of largest size. A coupling is the size of eQVzz/h, for the isotope's tabulated quadrupole moment Q (Stone, IAEA, INDC(NDS)-0833, 2021). A site's number counts its element's sites in the structure's order.", "Our tests had no ²H, and no ¹⁴N in a molecule. Where water or a CH₃, NH₃ or NH₄ group turns, a measured coupling is an average, and can be far smaller."], "caution": "Some of these results are doubtful; see the notes after them.", "values": {"sites": {"C1": {"Vzz_1e21_V_per_m2": -2.96, "asymmetry": 0.01}, "C2": {"Vzz_1e21_V_per_m2": -1.63, "asymmetry": 0.95}, "C3": {"Vzz_1e21_V_per_m2": -1.67, "asymmetry": 0.08}, "C4": {"Vzz_1e21_V_per_m2": -3.3, "asymmetry": 0.06}, "C5": {"Vzz_1e21_V_per_m2": 0.44, "asymmetry": 0.5}, "C6": {"Vzz_1e21_V_per_m2": -2.28, "asymmetry": 0.22}, "C7": {"Vzz_1e21_V_per_m2": 0.38, "asymmetry": 0.59}, "C8": {"Vzz_1e21_V_per_m2": -2.31, "asymmetry": 0.69}, "C9": {"Vzz_1e21_V_per_m2": -1.63, "asymmetry": 0.03}, "C10": {"Vzz_1e21_V_per_m2": -0.55, "asymmetry": 0.65}, "C11": {"Vzz_1e21_V_per_m2": 1.06, "asymmetry": 0.18}, "C12": {"Vzz_1e21_V_per_m2": 1.16, "asymmetry": 0.6}, "C13": {"Vzz_1e21_V_per_m2": 0.62, "asymmetry": 0.78}, "C14": {"Vzz_1e21_V_per_m2": 1.89, "asymmetry": 0.73}, "H1": {"Vzz_1e21_V_per_m2": 2.83, "asymmetry": 0.03, "isotope": "2H", "quadrupole_coupling_size_MHz": 0.195, "highest_NQR_line_MHz": 0.148}, "H2": {"Vzz_1e21_V_per_m2": 2.73, "asymmetry": 0.03, "isotope": "2H", "quadrupole_coupling_size_MHz": 0.188, "highest_NQR_line_MHz": 0.143}, "H3": {"Vzz_1e21_V_per_m2": 2.79, "asymmetry": 0.02, "isotope": "2H", "quadrupole_coupling_size_MHz": 0.193, "highest_NQR_line_MHz": 0.145}, "H4": {"Vzz_1e21_V_per_m2": 2.77, "asymmetry": 0.04, "isotope": "2H", "quadrupole_coupling_size_MHz": 0.191, "highest_NQR_line_MHz": 0.146}, "H5": {"Vzz_1e21_V_per_m2": 2.72, "asymmetry": 0.04, "isotope": "2H", "quadrupole_coupling_size_MHz": 0.188, "highest_NQR_line_MHz": 0.143}, "H6": {"Vzz_1e21_V_per_m2": 2.82, "asymmetry": 0.03, "isotope": "2H", "quadrupole_coupling_size_MHz": 0.195, "highest_NQR_line_MHz": 0.148}, "H7": {"Vzz_1e21_V_per_m2": 2.77, "asymmetry": 0.03, "isotope": "2H", "quadrupole_coupling_size_MHz": 0.191, "highest_NQR_line_MHz": 0.145}, "H8": {"Vzz_1e21_V_per_m2": 2.73, "asymmetry": 0.03, "isotope": "2H", "quadrupole_coupling_size_MHz": 0.188, "highest_NQR_line_MHz": 0.143}, "H9": {"Vzz_1e21_V_per_m2": 2.71, "asymmetry": 0.03, "isotope": "2H", "quadrupole_coupling_size_MHz": 0.188, "highest_NQR_line_MHz": 0.142}, "H10": {"Vzz_1e21_V_per_m2": 2.71, "asymmetry": 0.03, "isotope": "2H", "quadrupole_coupling_size_MHz": 0.187, "highest_NQR_line_MHz": 0.142}, "H11": {"Vzz_1e21_V_per_m2": 2.74, "asymmetry": 0.03, "isotope": "2H", "quadrupole_coupling_size_MHz": 0.189, "highest_NQR_line_MHz": 0.143}, "H12": {"Vzz_1e21_V_per_m2": 2.7, "asymmetry": 0.03, "isotope": "2H", "quadrupole_coupling_size_MHz": 0.186, "highest_NQR_line_MHz": 0.141}, "H13": {"Vzz_1e21_V_per_m2": 2.74, "asymmetry": 0.03, "isotope": "2H", "quadrupole_coupling_size_MHz": 0.189, "highest_NQR_line_MHz": 0.143}, "N1": {"Vzz_1e21_V_per_m2": -8.34, "asymmetry": 0.29, "Vzz_axis": "towards a neighbouring C", "isotope": "14N", "quadrupole_coupling_size_MHz": 4.12, "highest_NQR_line_MHz": 3.39}, "N2": {"Vzz_1e21_V_per_m2": -7.39, "asymmetry": 0.44, "Vzz_axis": "towards a neighbouring C", "isotope": "14N", "quadrupole_coupling_size_MHz": 3.65, "highest_NQR_line_MHz": 3.14}, "S1": {"Vzz_1e21_V_per_m2": -19.9, "asymmetry": 0.98, "isotope": "33S", "quadrupole_coupling_size_MHz": 33.4, "highest_NQR_line_MHz": 19.2}, "S2": {"Vzz_1e21_V_per_m2": 19.5, "asymmetry": 0.99, "isotope": "33S", "quadrupole_coupling_size_MHz": 32.7, "highest_NQR_line_MHz": 18.9}}}, "structure": {"cell": {"a": 5.253, "b": 7.105, "c": 18.061, "alpha": 94.24, "beta": 95.89, "gamma": 111.01}, "sites": [["C", "2i", 0.0266, 0.5033, 0.2642], ["C", "2i", 0.0392, 0.5239, 0.8146], ["C", "2i", 0.1193, 0.0648, 0.9854], ["C", "2i", 0.1781, 0.579, 0.146], ["C", "2i", 0.1891, 0.3377, 0.5171], ["C", "2i", 0.2618, 0.1267, 0.1141], ["C", "2i", 0.2808, 0.1258, 0.6158], ["C", "2i", 0.2949, 0.6472, 0.8542], ["C", "2i", 0.332, 0.171, 0.0414], ["C", "2i", 0.3263, 0.1899, 0.5382], ["C", "2i", 0.4103, 0.9485, 0.7207], ["C", "2i", 0.4423, 0.192, 0.2537], ["C", "2i", 0.4308, 0.9874, 0.6395], ["C", "2i", 0.4645, 0.2259, 0.1735], ["H", "2i", 0.0303, 0.7233, 0.4779], ["H", "2i", 0.0596, 0.0491, 0.6177], ["H", "2i", 0.21, 0.3739, 0.4598], ["H", "2i", 0.1932, 0.8819, 0.7283], ["H", "2i", 0.2243, 0.123, 0.2602], ["H", "2i", 0.2794, 0.4802, 0.5546], ["H", "2i", 0.2502, 0.0545, 0.4969], ["H", "2i", 0.35, 0.2625, 0.6567], ["H", "2i", 0.3521, 0.9421, 0.3678], ["H", "2i", 0.3461, 0.8427, 0.6029], ["H", "2i", 0.452, 0.7401, 0.4633], ["H", "2i", 0.4751, 0.664, 0.7097], ["H", "2i", 0.4971, 0.0926, 0.7574], ["N", "2i", 0.0929, 0.5288, 0.3285], ["N", "2i", 0.3566, 0.6624, 0.1133], ["S", "2i", 0.0717, 0.0479, 0.888], ["S", "2i", 0.335, 0.6556, 0.9522]], "relaxed_in": "r²SCAN+rVV10", "starting_structure": "a measured one from the Crystallography Open Database"}, "ground_state": {"method": "r²SCAN+rVV10", "program": "dft", "energy_above_hull_meV_per_atom": 233, "magnetic_order": "none"}, "notes_on_the_results": {"notes": ["By Löwdin's projections, N1's p orbital along the axis of Vzz holds 1.48 electrons, and the two across it 1.09 each on average; N2's p orbital along the axis of Vzz holds 1.49 electrons, and the two across it 1.12 each on average. These counts move charge from anions to cations, so they compare only between sites with like neighbours, and to about 0.03 electron. In our tests such counts followed large changes of a gradient, but not always those of about 10%.", "Where the asymmetry is near 1, Vzz's sign and axis say little.", "The remaining notes are on the crystal's structure and ground state.", "In our tests on crystals of molecules, so narrow a gap in r²SCAN+rVV10 was typically 25 to 40% narrower than HSE06's, which may itself be too narrow."]}, "run_times": {"this_property": ["r²SCAN+rVV10 single point with electric field gradients (62 atoms, 70 k-points): 29 s on 16 vCPUs (AMD EPYC).", "r²SCAN+rVV10 single point (62 atoms, 70 k-points): 40 s on 16 vCPUs (AMD EPYC).", "Together these used 18 vCPU-minutes."]}}